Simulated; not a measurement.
{"formula": "Cs2KMn3F12", "space_group": "C2/c", "property": "magnetic ground state among collinear orders", "method": {"name": "r²SCAN+U (U = 1.7 eV on Mn)", "program": "dft", "known_error": "On oxides and halides with a U in our tests, it told rightly whether a magnet has a net moment or is an antiferromagnet in 158 of 184, missed measured ordered moments by 0.3 μB on average, and gave an order to 10 of 11 that really have none. Its competing phases and elements may have used any of our builds. Put on one zero, their energies agreed within 0.13 meV per atom in nine of ten, but about one magnetic run in fifty ended in another state."}, "notes": ["The moments are spins alone, and a site's is that within a sphere whose radius is about 0.4 of its atom's shortest bond.", "A label such as Mn1 counts that element's sites, in the structure's order.", "In our tests on five chlorides and bromides, the gap in r²SCAN with a U was up to 1.5 eV too narrow. We have tested no fluoride, whose gap may be several eV too narrow."], "caution": "Some of these results are doubtful; see the notes after them.", "values": {"magnetic_order": "ferromagnetic", "kind_of_order_is_decided_in_this_method": false, "net_moment_μB_per_formula_unit": 12.0, "magnetisation_T": 0.47, "site_moments_μB": {"Mn1": 3.26, "Mn2": 3.27, "Mn3": 3.29, "F2": 0.04, "F4": 0.04, "F5": 0.04}, "list_of_orders": [{"order": "parallel spins", "energy_meV_per_magnetic_atom": 0}, {"order": "spins opposed in none of the Mn1–Mn3 pairs at 3.80 Å, none of the Mn2–Mn3 pairs at 3.80 Å, none of the Mn1–Mn2 pairs at 3.80 Å and half of the Mn1–Mn1 pairs at 6.31 Å", "energy_meV_per_magnetic_atom": 0.0}, {"order": "spins opposed in none of the Mn1–Mn3 pairs at 3.80 Å, none of the Mn2–Mn3 pairs at 3.80 Å, none of the Mn1–Mn2 pairs at 3.80 Å and all of the Mn1–Mn1 pairs at 6.31 Å", "energy_meV_per_magnetic_atom": 0.0}, {"order": "spins opposed in all of the Mn1–Mn3 pairs at 3.80 Å, none of the Mn2–Mn3 pairs at 3.80 Å, all of the Mn1–Mn2 pairs at 3.80 Å and all of the Mn1–Mn1 pairs at 6.31 Å", "energy_meV_per_magnetic_atom": 10.4}]}, "structure": {"cell": {"a": 13.145, "b": 7.61, "c": 12.611, "beta": 108.52}, "sites": [["Cs", "8f", 0.1912, 0.2135, 0.3244], ["K", "4e", 0, 0.7266, 0.25], ["Mn", "4a", 0, 0, 0], ["Mn", "4b", 0, 0.5, 0], ["Mn", "4c", 0.25, 0.25, 0], ["F", "8f", 0.0116, 0.0318, 0.146], ["F", "8f", 0.0519, 0.2327, 0.533], ["F", "8f", 0.0718, 0.4621, 0.1479], ["F", "8f", 0.1246, 0.4474, 0.9616], ["F", "8f", 0.164, 0.0773, 0.0354], ["F", "8f", 0.2015, 0.1842, 0.8526]], "relaxed_in": "r²SCAN+U (U = 1.7 eV on Mn)", "starting_structure": "a calculated one from the Materials Project"}, "ground_state": {"method": "r²SCAN+U", "program": "dft", "energy_above_hull_meV_per_atom": 0}, "notes_on_the_results": {"notes": ["By their coarse meshes of k-points, the list's energies can be several meV off.", "The magnetic order is undecided, since the lowest states are too close to rank with confidence. One of them has opposed spins and no net moment, and the values are for another. The pairs that F bridges at over 140° are Mn–F–Mn at 3.80 Å (141 to 142°).", "This is the lowest state found from 38 collinear starts. The list's distances and energies, per Mn, are from rougher runs with fewer k-points, on the structure relaxed from parallel spins. With the full k-points, and relaxed only where that promised a gain, the best other state (spins opposed in none of the Mn1–Mn3 pairs at 3.80 Å, none of Mn2–Mn3 at 3.80 Å, none of Mn1–Mn2 at 3.80 Å and all of Mn1–Mn1 at 6.31 Å) lies within 0.1 meV per Mn of it. An order that turns over less often, as with two layers up and two down, or unevenly, as with one spin in four, lies closer to parallel spins, at 0.0 meV per Mn with the full k-points, but isn't counted as the best other state. The list leaves out further states, from +3.5 up.", "The electrons with a U may settle in several states, and this is the lowest that a search found in this cell."]}}